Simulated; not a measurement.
{"formula": "BaCuSF", "space_group": "P4/nmm", "property": "an insulator's optical gap, which is its quasiparticle gap less the exciton's binding", "method": {"name": "G₀W₀ with the Bethe–Salpeter equation, starting from the crystal as relaxed in r²SCAN", "program": "dft", "as_run": ["Optical gap by G₀W₀ and the Bethe–Salpeter equation, in the DFT code, from r²SCAN's states on its structure from r²SCAN. Spin–orbit coupling, phonons and the ions' screening are left out."], "by_quantity": ["optical gap: G₀W₀ and the Bethe–Salpeter equation, for the lowest exciton, which may be dark or indirect"], "in_general": "The lowest singlet exciton's binding energy is taken off G₀W₀'s gap from r²SCAN. Spin–orbit coupling, phonons and the ions' screening are left out. The result missed 45 measured optical gaps above 3 eV by 0.4 eV on average, against HSE06's 0.8. It averaged 0.3 eV too low above 5 eV. Those tests extrapolated the basis, where this calculation takes the DFT code's correction for it, and their errors needn't hold where compact d or f levels form a band edge. The DFT code calculates the quasiparticle levels and solves the equation. Our own scripts extrapolate both in k-points, apply the DFT code's correction for the incomplete basis, subtract the binding from the gap, and use the Wannier–Mott formula for an exciton that is too wide.", "caveats": ["No parameter was fitted to measurement, but r²SCAN is G₀W₀'s usual start here because it came nearest to measured gaps in tests, which may have included this crystal."]}, "notes": ["Optical gap by G₀W₀ and the Bethe–Salpeter equation, in the DFT code, from r²SCAN's states on its structure from r²SCAN. Spin–orbit coupling, phonons and the ions' screening are left out."], "caution": "Some of these results are doubtful; see the notes after them.", "structure": {"origin_choice": 2, "cell": {"a": 4.092, "c": 9.071}, "sites": [["Ba", "2c", 0.25, 0.25, 0.3209], ["Cu", "2a", 0.75, 0.25, 0], ["S", "2c", 0.25, 0.25, 0.8568], ["F", "2b", 0.75, 0.25, 0.5]], "relaxed_in": "r²SCAN", "starting_structure": "a calculated one from the Materials Project"}, "values": {"optical_gap_by_G₀W₀_and_the_Bethe–Salpeter_equation_in_eV": 2.9, "energy_of_the_lowest_direct_exciton_by_G₀W₀_and_the_Bethe–Salpeter_equation_in_eV": 2.9, "excess_of_the_least_direct_gap_over_the_band_gap_by_G₀W₀_before_the_exciton_in_eV": 0, "binding_energy_of_the_exciton_that_the_optical_gap_counts_in_eV": 0.25, "band_gap_by_G₀W₀_before_the_exciton_in_eV": 3.15, "is_found_to_have_a_dark_or_weak_lowest_exciton_with_no_bright_line_within_0.4_eV_(counted_as_no_if_its_brightness_isn't_calculated)": false}, "notes_on_the_results": {"notes": ["Band gap by G₀W₀: 3.15 eV, direct, at Γ. Other k-points, in another valley or along a flat band, lie so near an edge in energy that whether the gap is direct is too close to tell. Taken at face value, the valence band is 0.01 eV lower at Z than at Γ.", "On r²SCAN's bands, all moved by one shift, the equation binds the lowest singlet exciton by 0.26 eV below the least direct gap, with an electronic permittivity of 4.70 in the random-phase approximation, after numerical corrections to the 0.30 and 0.28 eV that meshes of 243 and 432 k-points give. On G₀W₀'s own levels, by a run on a coarse mesh, that becomes 0.25 eV.", "The lowest singlet (2 states alike) is dark, with an oscillator strength under 0.0001 per nm³. It sets the optical gap all the same, since it can still absorb a little, by itself or with a phonon. The first bright line lies about 192 meV above it.", "Optical gap: 2.90 eV, with a numerical error of about 0.25 eV. That error's share from the basis isn't measured for this crystal, but is taken as 40% of G₀W₀'s correction for it, and at least 0.25 eV.", "The compact d levels of Cu converge very slowly with the basis in GW, so where they form a band edge, the gap rests on the DFT code's correction for that basis, and may be off by a few tenths of an eV."], "on_the_method": {"caveats": ["The compact d levels of Cu converge very slowly with the basis in GW, so where they form a band edge, the gap rests on the DFT code's correction for that basis, and may be off by a few tenths of an eV."], "uncertainty_of_the_calculation": {"optical gap": "0.25 eV"}}}, "run_times": {"this_calculation": ["G₀W₀@r²SCAN quasiparticle energies with their ground state, 2 runs (8 atoms, 387 bands, 100 eV screening cutoff): 9 s (16 k-points) and 19 s (50 k-points) on 4 vCPUs (AMD EPYC).", "G₀W₀@r²SCAN quasiparticle energies without the basis correction, with their ground state (8 atoms, 50 k-points, 387 bands, 100 eV screening cutoff): 1.8 min on 4 vCPUs (Intel Xeon).", "G₀W₀@r²SCAN quasiparticle energies with the basis correction, with their ground state (8 atoms, 50 k-points, 250 bands, 100 eV screening cutoff): 1.7 min on 4 vCPUs (Intel Xeon).", "r²SCAN single point with band energies, 3 runs (8 atoms): from 5 s (64 k-points, bands at 12 k-points) to 11 s (256 k-points, bands at 53 k-points) on 4 vCPUs (AMD EPYC), summing to 23 s.", "r²SCAN DFPT permittivity and Born charges with their ground state (8 atoms, 144 k-points, 768-point k-mesh for the field's response in a reduced basis): 2.4 min on 16 vCPUs (Intel Xeon).", "BSE@r²SCAN singlet and triplet excitons with their ground state and RPA screening, 5 runs (8 atoms): from 12 s (50 k-points, 7 valence and 4 conduction bands, 122 empty bands in the screening, 50 eV screening cutoff) to 4.2 min (432 k-points, 7 valence and 4 conduction bands, 122 empty bands in the screening, 50 eV screening cutoff) on 16 vCPUs, summing to 8.5 min.", "BSE@G₀W₀@r²SCAN singlet exciton with its quasiparticle energies and ground state (8 atoms, 50 k-points, 7 valence and 4 conduction bands, 345 empty bands in the screening, 100 eV screening cutoff): 2.3 min on 16 vCPUs (AMD EPYC).", "Together these used 3.8 vCPU-hours."]}}